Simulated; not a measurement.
{"formula": "HfMn4Ga", "space_group": "F-43m", "property": "orbital make-up of the electronic states", "method": {"name": "r²SCAN, with Löwdin's projections of the states", "program": "our DFT code", "known_error": "In our tests on 61 crystals, our DFT code and VASP agreed within 0.05 eV on a centre and 1 point on a share nine times in ten, but another choice of orbitals often changes a share by 10 to 60% of itself, and typically moves a centre by 0.1 eV, or by 0.3 for an early metal's d and 0.7 for a metal's p."}, "notes": ["Our DFT code projects the states on free atoms' orbitals, made orthogonal by Löwdin's method, and our own script averages over energy, so counts and shares are approximate.", "A shell's centre is the mean energy of the middle 80% of its filled states, over all its element's atoms, and its marks are the means around their 10% and 90% points. Its count includes its share of the bonds, so a formally empty shell has one too.", "Energies are from the Fermi level, and states are counted down to −12 eV, or −17 for Hf 5d, Ga 4s and Ga 4p. A shell may have gaps between its marks, so its centre is a mean and needn't be a level. Weight in a distant band can pull a mark far out, and the centre too.", "Densities of states are of both spins, and are converged to about 5%, except beside narrow peaks and in dips. Those at the Fermi level are averaged over about 0.1 eV, so beside a steep edge they take in its tail.", "The rest of the states lies in shells that aren't named, such as most elements' outer s, or in no orbital, as between the atoms. Most metals' empty p shells aren't projected on, so their neighbours' counts and shares take in part of that weight.", "These states are calculated without spin–orbit coupling, which would split Hf 5d.", "The remaining notes are on the crystal's structure and ground state.", "r²SCAN can give a metal moments that are too large, or that the real one lacks, and can choose the wrong order."], "caution": "The crystal's structure or ground state is in some doubt; see the notes after the results.", "values": {"filled_shells": {"Hf 5d": {"electrons_per_atom": 3.2, "centre_eV": -2.3, "lower_mark_eV": -5.2, "upper_mark_eV": -0.6}, "Mn 3d": {"electrons_per_atom": 5.8, "centre_eV": -2.34, "lower_mark_eV": -4.1, "upper_mark_eV": -0.8}, "Ga 4s": {"electrons_per_atom": 1.2, "centre_eV": -7.25, "lower_mark_eV": -8.6, "upper_mark_eV": -3.1}, "Ga 4p": {"electrons_per_atom": 2.7, "centre_eV": -3.42, "lower_mark_eV": -5.7, "upper_mark_eV": -0.9}}, "states_at_the_fermi_level_per_eV_per_atom": 0.57, "mean_states_per_eV_per_atom_in_ranges_from_the_fermi_level": {"−1.5 to 0 eV": 1.05, "−0.3 to 0 eV": 0.63, "0 to 0.3 eV": 0.65, "0 to 1.5 eV": 0.8}, "shares_at_the_fermi_level_percent": {"Mn 3d": 65, "Hf 5d": 13, "Ga 4p": 8, "Ga 4s": 1, "the rest": 14}, "states_at_the_fermi_level_per_eV_per_atom_of_its_element": {"Hf 5d": 0.43, "Mn 3d": 0.55, "Ga 4s": 0.021, "Ga 4p": 0.27}}, "structure": {"cell": {"a": 7.013}, "sites": [["Hf", "4a", 0, 0, 0], ["Mn", "16e", 0.6234, 0.6234, 0.6234], ["Ga", "4c", 0.25, 0.25, 0.25]], "relaxed_in": "r²SCAN", "starting_structure": "a calculated one from the Alexandria database"}, "ground_state": {"method": "r²SCAN", "program": "our DFT code", "energy_above_hull_meV_per_atom": 126, "magnetic_order": "antiferromagnetic"}, "notes_on_the_results": {"notes": ["Within 1.5 eV of the Fermi level the density of states, per eV and atom and averaged over about 0.1 eV, is highest (2.04) at −1.40 eV. It stays above half of that from −2.03 to −0.83 eV, which reaches beyond those 1.5 eV. Within 1.5 eV of the Fermi level it is lowest (0.52) at +0.10 eV.", "The remaining notes are on the crystal's structure and ground state.", "In its magnetic order, a distortion strains the crystal by up to 0.9% and shifts atoms by up to 0.03 Å, which is averaged out in the structure that is given."]}, "run_times": {"this_property": ["Our DFT code, r²SCAN single point with density of states (12 atoms, 245 k-points, 1,690-point k-mesh for the density of states, spin-polarised): 43 s on 16 vCPUs (AMD EPYC)."]}}